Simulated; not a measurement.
{"material": "GaN with B on 4.17% of the cation sites, as a (0001) film at +1% biaxial strain", "wanted": "its permittivity, stiffness and piezoelectric constants", "series": ["GaN with 2 B on cation sites, in a cell of 48 formula units, as a film: the strain changes", "GaN with n B on cation sites, in a cell of 48 formula units, as a film at +1% strain: the number n changes"], "method": "Plane-wave PAW DFT in our DFT code, at 0 K, in a neutral periodic cell of 48 formula units, Ga46B2N48, with a smooth cutoff centred at 570 eV (510 in HSE06). Structures were searched with the learned potential PET-MAD, and relaxed on the forces of r²SCAN+rVV10. The cations are in one fixed quasi-random arrangement. The film is a bulk cell with no surfaces, whose plane is held at this strain from the same composition's stress-free wurtzite phase (positive is tensile). Its height is free. Values in r²SCAN, PBEsol and LDA are each relaxed again in that functional, on its own lattice. Gaps are between the last filled and the first empty level on four k-points that include Γ, after a search for lower electronic states, and HSE06's are on the r²SCAN+rVV10 structures. Optical permittivities and Born charges are by perturbation theory, on k-points that our DFT code refines. The ions' harmonic response, the stiffness and the Berry phases are by finite differences on a shifted 2×2×2 k-mesh.", "definitions": "Permittivities are relative and at fixed strain, stiffnesses are at fixed field, and piezoelectric constants are the proper ones. All are those of one domain, with no part from moving walls, hopping defects or a change of phase. Axis 3 is c, from a cation to the anion that it bonds along c, and the tensors are averaged about it. d33f = e33/C33 and e31f = e31 − e33·C13/C33 are a clamped film's, kt² = e33²/(e33² + ε₀·ε33·C33), and the sound speed is the longitudinal one at open circuit. Stiffnesses are the slopes of the stress in the strained state, and C13 is that of σ3. The effective polar frequency is that at which one vibration with all the Born charges' strength would give the ions' part of the permittivity. The shifts are means along axis 3, for a field or a strain along it, and linearity is tested only there. Coordinations are Hoppe's effective ones.", "known_errors": ["Mean errors of r²SCAN+rVV10 against measurements at room temperature, with marks that were set beforehand: undoped wurtzites' stiffness, 5% on 15 values (mark 10%); undoped wurtzites' piezoelectric constants, 17% on 6 values (mark 20%); undoped wurtzites' static permittivity, 8% on 5 values (mark 15%); d33 in wurtzite alloys other than AlScN, 57% on 4 values (mark 30%), which misses; their gain in d33, 37% on 6 changes with doping (mark 50%); wurtzites' optical permittivity, 12% on 11 values (mark 10%) and 37% on 5 changes with doping (mark 50%), which misses.", "For GaN alone, the sizes were off by these amounts: static permittivity +0 to +1% (2 values); stiffness −2 to +5% (5 values); optical permittivity +1% (1 value).", "Most alloys' measured values are films' or resonators', and laboratories differ by up to about half, so that error may not all be the method's. Strained films, GaN's piezoelectric constants and hosts other than AlN, GaN and ZnO weren't checked against measurements.", "Against denser k-meshes, in three alloys, the semilocal permittivities, stiffnesses and e33 moved by 0.2% at most, and the shears' e by under 2%.", "In 8 polar cells VASP, along our DFT code's patterns of shifts, differed on average by 12.6% in the ions' part of ε33, 1.2% in e33 and 0.3% in C33.", "In 12 nitride alloys, the standard deviation between two or three quasi-random arrangements was 0 to 8% in e33, 1 to 12% in d33f and 0 to 5% in ε33."], "phases": {"wurtzite": {"static_permittivity_33": {"r²SCAN+rVV10": 10.74, "r²SCAN": 10.83, "PBEsol": 11.37, "LDA": 10.88}, "static_permittivity_11": {"r²SCAN+rVV10": 10.01, "r²SCAN": 10.09, "PBEsol": 10.55, "LDA": 10.11}, "optical_permittivity_33": {"r²SCAN+rVV10": 5.55, "r²SCAN": 5.54, "PBEsol": 6.04, "LDA": 5.83}, "optical_permittivity_11": {"r²SCAN+rVV10": 5.47, "r²SCAN": 5.46, "PBEsol": 5.93, "LDA": 5.73}, "e33_C_per_m2": {"r²SCAN+rVV10": 0.86, "r²SCAN": 0.8, "PBEsol": 0.83, "LDA": 0.89}, "e31_C_per_m2": {"r²SCAN+rVV10": -0.32, "r²SCAN": -0.29, "PBEsol": -0.32, "LDA": -0.35}, "e15_C_per_m2": {"r²SCAN+rVV10": -0.22, "r²SCAN": -0.19, "PBEsol": -0.22, "LDA": -0.25}, "d33f_pm_per_V": {"r²SCAN+rVV10": 2.19, "r²SCAN": 2.05, "PBEsol": 2.23, "LDA": 2.24}, "e31f_C_per_m2": {"r²SCAN+rVV10": -0.53, "r²SCAN": -0.48, "PBEsol": -0.52, "LDA": -0.57}, "thickness_coupling_kt2_percent": {"r²SCAN+rVV10": 1.9, "r²SCAN": 1.7, "PBEsol": 1.8, "LDA": 2.0}, "C33_GPa": {"r²SCAN+rVV10": 393, "r²SCAN": 389, "PBEsol": 373, "LDA": 399}, "C11_GPa": {"r²SCAN+rVV10": 355, "r²SCAN": 351, "PBEsol": 335, "LDA": 357}, "C12_GPa": {"r²SCAN+rVV10": 122, "r²SCAN": 118, "PBEsol": 114, "LDA": 124}, "C13_GPa": {"r²SCAN+rVV10": 96, "r²SCAN": 92, "PBEsol": 90, "LDA": 98}, "C44_GPa": {"r²SCAN+rVV10": 102, "r²SCAN": 102, "PBEsol": 96, "LDA": 101}, "sound_speed_along_c_km_per_s": {"r²SCAN+rVV10": 8.16, "r²SCAN": 8.13, "PBEsol": 7.96, "LDA": 8.13}, "gap_eV": {"r²SCAN+rVV10": 2.39, "r²SCAN": 2.38, "PBEsol": 1.92, "LDA": 2.17, "HSE06": 3.28}, "lattice_constants_A": {"r²SCAN+rVV10": [3.182, 5.109], "r²SCAN": [3.189, 5.12], "PBEsol": [3.187, 5.12], "LDA": [3.158, 5.075]}, "what_explains_them_in_r²SCAN+rVV10": {"c_over_a": 1.606, "mean_u": 0.3789, "least_and_most_buckling_of_a_column_A": [0.59, 0.77], "volume_per_cation_site_A3": 22.4, "density_g_per_cm3": 6.024, "by_element": {"Ga": {"coordination": 4.0, "bond_A": 1.951, "bader_charge_e": 1.66, "born_charge_11_33_e": [2.64, 2.77], "shift_against_N_pm_per_MV_per_cm": 0.23, "shift_against_N_pm_per_percent_of_strain": 0.89}, "B": {"coordination": 4.0, "bond_A": 1.665, "bader_charge_e": 2.19, "born_charge_11_33_e": [2.42, 2.38], "shift_against_N_pm_per_MV_per_cm": 0.19, "shift_against_N_pm_per_percent_of_strain": -0.12}, "N": {"coordination": 3.8, "bond_A": 1.926, "bader_charge_e": -1.68, "born_charge_11_33_e": [-2.63, -2.75]}}, "mean_stress_in_the_plane_GPa": 4.4, "effective_polar_frequency_11_33_per_cm": [545, 532], "ions'_part_of_the_permittivity_33": {"linear": 5.19, "between fields of ±1 MV/cm": 5.19}, "with_the_ions_clamped": {"e33_C_per_m2": -0.83, "C33_GPa": 462}, "ions'_part_of_e33_C_per_m2": {"linear": 1.69, "between strains of ±0.5%": 1.69}}}}, "changes": {"from": "GaN with B on 4.17% of the cation sites, as a (0001) film at 0% biaxial strain", "the wurtzite phase's static permittivity along c": {"r²SCAN+rVV10": 0.1, "r²SCAN": 0.1, "PBEsol": 0.12, "LDA": 0.12, "methods_agree_on_the_sign": "yes"}, "the wurtzite phase's e33, in C/m²": {"r²SCAN+rVV10": 0.12, "r²SCAN": 0.13, "PBEsol": 0.12, "LDA": 0.11, "methods_agree_on_the_sign": "yes"}, "the wurtzite phase's d33 with its plane clamped, in pm/V": {"r²SCAN+rVV10": 0.41, "r²SCAN": 0.4, "PBEsol": 0.42, "LDA": 0.39, "methods_agree_on_the_sign": "yes"}, "the wurtzite phase's thickness coupling kt², in %": {"r²SCAN+rVV10": 0.5, "r²SCAN": 0.5, "PBEsol": 0.5, "LDA": 0.5, "methods_agree_on_the_sign": "yes"}, "the wurtzite phase's C33, in GPa": {"r²SCAN+rVV10": -21, "r²SCAN": -20, "PBEsol": -19, "LDA": -21, "methods_agree_on_the_sign": "yes"}}, "r²SCAN+rVV10_structure_of_the_wurtzite_phase": {"cell_A": [[9.547, 0.0, 0.0], [0.0, 11.024, 0.0], [0.0, 0.0, 10.218]], "fractional_positions": {"Ga": "0.0005 0.9982 0.0003; 0.1683 0.2477 0.0003; 0.9975 0.1661 0.2495; 0.1674 0.4144 0.2506; 0.0044 0.0005 0.4999; 0.1691 0.2423 0.5001; 0.9992 0.1664 0.7510; 0.1669 0.4154 0.7502; 0.0005 0.5003 0.0002; 0.1671 0.7521 0.0001; 0.9959 0.6666 0.2504; 0.1715 0.9188 0.2557; 0.0027 0.5005 0.5005; 0.1721 0.7551 0.5002; 0.9993 0.6680 0.7500; 0.1697 0.9185 0.7430; 0.3345 0.9988 0.9980; 0.4991 0.2498 0.0002; 0.3358 0.1606 0.2552; 0.5015 0.4221 0.2506; 0.4977 0.2440 0.5002; 0.3339 0.1631 0.7435; 0.5015 0.4171 0.7500; 0.3334 0.5000 0.9998; 0.5043 0.7495 0.0051; 0.3386 0.6657 0.2497; 0.5004 0.9142 0.2555; 0.3332 0.4988 0.5011; 0.4977 0.7536 0.4932; 0.3350 0.6673 0.7505; 0.4975 0.9164 0.7424; 0.6652 0.9990 0.9995; 0.8325 0.2517 0.0005; 0.6666 0.1677 0.2500; 0.8307 0.4245 0.2507; 0.6613 0.0012 0.5005; 0.8332 0.2518 0.5003; 0.6669 0.1667 0.7507; 0.8317 0.4189 0.7498; 0.6660 0.5055 0.0060; 0.8285 0.7474 0.0058; 0.8280 0.9114 0.2505; 0.6643 0.5034 0.4933; 0.8305 0.7486 0.4935; 0.6661 0.6672 0.7479; 0.8329 0.9148 0.7497", "B": "0.3338 0.9999 0.5016; 0.6655 0.6680 0.2528", "N": "0.9987 0.9956 0.1920; 0.1690 0.2459 0.1915; 0.9986 0.1665 0.4391; 0.1686 0.4116 0.4407; 0.9990 0.9998 0.6895; 0.1664 0.2486 0.6895; 0.9991 0.1662 0.9415; 0.1668 0.4153 0.9403; 0.0016 0.5001 0.1901; 0.1673 0.7518 0.1916; 0.0037 0.6697 0.4399; 0.1901 0.9287 0.4482; 0.0006 0.5005 0.6906; 0.1675 0.7499 0.6899; 0.9987 0.6683 0.9419; 0.1680 0.9180 0.9345; 0.3368 0.9964 0.1861; 0.4993 0.2525 0.1915; 0.3340 0.1419 0.4479; 0.4980 0.4128 0.4398; 0.3340 0.9996 0.6632; 0.5004 0.2501 0.6897; 0.3343 0.1647 0.9351; 0.5022 0.4176 0.9416; 0.3325 0.4998 0.1892; 0.5227 0.7406 0.1993; 0.3331 0.6652 0.4387; 0.4775 0.9283 0.4473; 0.3335 0.4999 0.6911; 0.5009 0.7491 0.6837; 0.3353 0.6681 0.9420; 0.4993 0.9149 0.9352; 0.6647 0.0000 0.1907; 0.8314 0.2551 0.1904; 0.6674 0.1670 0.4395; 0.8337 0.4194 0.4400; 0.6669 0.0000 0.6899; 0.8332 0.2513 0.6906; 0.6665 0.1664 0.9407; 0.8309 0.4192 0.9413; 0.6654 0.5249 0.1991; 0.8099 0.7378 0.1986; 0.6636 0.6697 0.4140; 0.8325 0.9174 0.4401; 0.6659 0.5019 0.6845; 0.8321 0.7489 0.6847; 0.6659 0.6672 0.9360; 0.8328 0.9142 0.9416"}}, "run_times": ["one phase's search with PET-MAD, and its r²SCAN+rVV10 relaxations in our DFT code (96 atoms): 129 s on 4 vCPUs (AMD EPYC).", "one phase's search with PET-MAD, and its r²SCAN+rVV10 relaxations in our DFT code (96 atoms): 105 s on 8 vCPUs (AMD EPYC).", "one phase's r²SCAN+rVV10 relaxations in our DFT code as a clamped film, with starts and steps from PET-MAD (96 atoms): 107 s on 8 vCPUs (AMD EPYC).", "r²SCAN+rVV10 relaxations and responses to fields and strains, for 1 phase, in our DFT code (96 atoms): 116 s on one H200.", "the phases relaxed again in r²SCAN, in our DFT code, with steps from PET-MAD (96 atoms): 129 s on 8 vCPUs (AMD EPYC).", "r²SCAN relaxations and responses to fields and strains, for 1 phase, in our DFT code (96 atoms): 74 s on one H200.", "the phases relaxed again in PBEsol, in our DFT code, with steps from PET-MAD (96 atoms): 56 s on 8 vCPUs (AMD EPYC).", "PBEsol relaxations and responses to fields and strains, for 1 phase, in our DFT code (96 atoms): 66 s on one H200.", "the phases relaxed again in LDA, in our DFT code, with steps from PET-MAD (96 atoms): 60 s on 8 vCPUs (AMD EPYC).", "LDA relaxations and responses to fields and strains, for 1 phase, in our DFT code (96 atoms): 50 s on one H200.", "HSE06 single points in our DFT code, with a search for lower electronic states (96 atoms): 14 s on one H200."]}